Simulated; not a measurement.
{"formula": "Pd8As2S", "space_group": "C2/m", "property": "relaxed structure and formation energy", "method": {"name": "r²SCAN", "program": "dft", "known_error": "On compounds other than oxides and halides in our tests, it missed measured formation enthalpies by 0.06 eV per atom and volumes by 1.6% on average. Its competing phases and elements may have used any of our builds. Put on one zero, their energies agreed within 0.13 meV per atom in nine of ten, but about one magnetic run in fifty ended in another state."}, "notes": ["A learned potential took the relaxation's first steps, and DFT finished it. No distortion of lower symmetry was looked for, except any that an order of spins or orbitals brings, so the crystal may be unstable against one.", "The hull is built from a list of measured and predicted phases of these elements, in the same method. Most of those were relaxed by a learned potential and then loosely by DFT, which in a few left the potential's cell as it was.", "In our tests the cohesive energies of 22 transition metals missed by 0.4 eV per atom on average, and a compound carries its elements' errors in proportion.", "The states at the Fermi level are averaged over about 0.1 eV.", "A label such as Pd1 counts that element's sites, in the structure's order.", "Our list of phases has no other structure of this formula, so none was compared."], "values": {"formation_energy_eV_per_atom": -0.288, "energy_above_hull_meV_per_atom": 72, "cohesive_energy_eV_per_atom": 4.06, "band_gap_eV": 0.0, "states_at_fermi_level_per_eV_per_atom": 0.5, "unenhanced_sommerfeld_coefficient_mJ_per_K2_per_mol_of_atoms": 1.17, "density_g_per_cm3": 10.18, "volume_Å3_per_atom": 15.32, "magnetic_order": "none", "dimensions_of_bonding": 3, "is_polar": false, "nearest_neighbours_Å": {"Pd–As": 2.4, "Pd–S": 2.49}, "neighbours": {"Pd1": "1 S at 2.53 Å, 2 As at 2.57 Å and 7 Pd at 2.77 to 2.93 Å", "Pd2": "3 As (1 at 2.47 and 2 at 2.65 Å), 1 S at 2.60 Å and 8 Pd at 2.82 to 3.01 Å [PdAs₃S tetrahedron, angles 101 to 124°]", "Pd3": "3 As (1 at 2.40 and 2 at 2.72 Å) and 8 Pd at 2.82 to 3.00 Å", "Pd4": "1 As at 2.43 Å, 2 S at 2.49 Å and 5 Pd (2 at 2.77, 2 at 2.82 and 1 at 2.86 Å)", "As": "9 Pd at 2.40 to 2.72 Å", "S": "8 Pd (4 at 2.49, 2 at 2.53 and 2 at 2.60 Å) [SPd₈ cube]"}, "lowest_mixture_of_other_formulas": [{"formula": "Pd3As", "space_group": "I-4", "share_of_atoms": 0.545, "formation_energy_eV_per_atom": -0.368, "structure_is_from": "the Materials Project"}, {"formula": "Pd5As", "space_group": "C2/m", "share_of_atoms": 0.273, "formation_energy_eV_per_atom": -0.273, "structure_is_from": "the Materials Project"}, {"formula": "PdS", "space_group": "P4_2/m", "share_of_atoms": 0.182, "formation_energy_eV_per_atom": -0.467, "structure_is_from": "the Materials Project"}], "energy_above_that_mixture_meV_per_atom": 72}, "structure": {"cell": {"a": 14.743, "b": 4.08, "c": 5.968, "beta": 110.09}, "sites": [["Pd", "4i", 0.0888, 0, 0.4458], ["Pd", "4i", 0.1716, 0, 0.9673], ["Pd", "4i", 0.2978, 0, 0.688], ["Pd", "4i", 0.4677, 0, 0.2005], ["As", "4i", 0.3241, 0, 0.3127], ["S", "2a", 0, 0, 0]], "relaxed_in": "r²SCAN", "before_relaxation": {"source": "a calculated one from the Alexandria database", "space_group": "C2/m", "cell": {"a": 14.686, "b": 4.139, "c": 6.043, "beta": 110.42}, "sites": [["Pd", "4i", 0.0895, 0, 0.4464], ["Pd", "4i", 0.1703, 0, 0.9647], ["Pd", "4i", 0.3001, 0, 0.6931], ["Pd", "4i", 0.4692, 0, 0.201], ["As", "4i", 0.324, 0, 0.3148], ["S", "2a", 0, 0, 0]]}}, "notes_on_the_results": {"notes": ["Through its 1 to 3 As and 0 to 2 S, each Pd shares edges with 2 to 6 Pd, and corners with 16 to 19 Pd (Pd–S/As–Pd 66 to 180°).", "The formation energy is relative to fcc Pd (ferromagnetic in r²SCAN, unlike the real metal; the moments lower that metal by about 10 meV per Pd atom), black As (not its usual form) and orthorhombic S₈.", "No lower state came from starting with parallel spins."]}, "run_times": {"relaxation_and_ground_state": ["The learned potential PET-MAD, first guess at the structure, which DFT may not use (11 atoms): 13 s on 4 vCPUs (Intel Xeon).", "r²SCAN single point, 2 runs (11 atoms): 16 s (200 k-points, light settings) and 23 s (60 k-points, spin-polarised) on 4 vCPUs (AMD EPYC).", "r²SCAN single point, 3 runs (11 atoms): from 11 s (200 k-points, spin-polarised, light settings) to 16 s (560 k-points) on 16 vCPUs (AMD EPYC), summing to 38 s.", "r²SCAN relaxation, 2 runs (11 atoms): 23 s (243 k-points, 8 steps) and 26 s (560 k-points, 5 steps) on 16 vCPUs (AMD EPYC).", "r²SCAN single point with band energies (11 atoms, 315 k-points, bands at 372 k-points): 14 s on 16 vCPUs (AMD EPYC).", "Together these used 30 vCPU-minutes."]}}